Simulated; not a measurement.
{"formula": "AuSe6Cl2", "space_group": "P-1", "property": "orbital make-up of the electronic states", "method": {"name": "r²SCAN+rVV10, with Löwdin's projections of the states", "program": "our DFT code", "known_error": "In our tests on 61 crystals, our DFT code and VASP agreed within 0.05 eV on a centre and 1 point on a share nine times in ten, but another choice of orbitals often changes a share by 10 to 60% of itself, and typically moves a centre by 0.1 eV, or by 0.3 for an early metal's d and 0.7 for a metal's p."}, "notes": ["Our DFT code projects the states on free atoms' orbitals, made orthogonal by Löwdin's method, and our own script averages over energy, so counts and shares are approximate.", "A shell's centre is the mean energy of the middle 80% of its filled states, over all its element's atoms, and its marks are the means around their 10% and 90% points. Its count includes its share of the bonds, so a formally empty shell has one too.", "Energies are from the valence-band top, and states are counted down to −12 eV, or −17 for Se 4p and Cl 3p. A shell may have gaps between its marks, so its centre is a mean and needn't be a level. Weight in a distant band can pull a mark far out, and the centre too.", "The shares of the highest filled and the lowest empty state are means over any states that are degenerate with them. Those within 0.3 eV can differ, since a flatter band nearby can outweigh that state.", "The rest of the states lies in shells that aren't named, such as most elements' outer s, or in no orbital, as between the atoms. Most metals' empty p shells aren't projected on, so their neighbours' counts and shares take in part of that weight.", "These states are calculated without spin–orbit coupling, which would split Au 5d and Se 4p.", "The remaining notes are on the crystal's structure and ground state.", "A non-collinear magnetic order, of which none was calculated, may be lower.", "Without a U, the gap in r²SCAN+rVV10 of a compound with moments on an open d shell can be several times too narrow.", "r²SCAN+rVV10 can choose the wrong magnetic order, or give one to a crystal that really has none."], "structure": {"cell": {"a": 4.242, "b": 7.648, "c": 7.933, "alpha": 67.97, "beta": 84.12, "gamma": 85.08}, "sites": [["Au", "1a", 0, 0, 0], ["Se", "2i", 0.051, 0.5235, 0.7645], ["Se", "2i", 0.1824, 0.7273, 0.2808], ["Se", "2i", 0.1564, 0.2254, 0.478], ["Cl", "2i", 0.4011, 0.866, 0.8318]], "relaxed_in": "r²SCAN+rVV10", "starting_structure": "a calculated one, made by putting other elements into a structure from the Materials Project or the Crystallography Open Database and relaxing it with the learned potential PET-OMat"}, "values": {"filled_shells": {"Au 5d": {"electrons_per_atom": 9.4, "centre_eV": -4.12, "lower_mark_eV": -6.0, "upper_mark_eV": -2.1}, "Se 4p": {"electrons_per_atom": 4.0, "centre_eV": -3.7, "lower_mark_eV": null, "upper_mark_eV": -1.0}, "Cl 3p": {"electrons_per_atom": 5.5, "centre_eV": -3.08, "lower_mark_eV": -5.5, "upper_mark_eV": -1.7}}, "shares_within_0.3_eV_of_the_valence_band_top_percent": {"Se 4p": 44, "Cl 3p": 26, "Au 5d": 25, "the rest": 5}, "shares_within_0.3_eV_of_the_conduction_band_bottom_percent": {"Se 4p": 42, "Au 5d": 28, "Cl 3p": 24, "the rest": 6}, "shares_of_the_highest_filled_state_percent": {"Se 4p": 43, "Cl 3p": 28, "Au 5d": 25, "the rest": 4}, "shares_of_the_lowest_empty_state_percent": {"Se 4p": 42, "Au 5d": 28, "Cl 3p": 22, "the rest": 7}}, "ground_state": {"method": "r²SCAN+rVV10", "program": "our DFT code", "energy_above_hull_meV_per_atom": 46, "magnetic_order": "antiferromagnetic"}, "notes_on_the_results": {"notes": ["Part of Se 4p lies far down, among the s bands, which pull its lower mark down to −8.0 eV, so that isn't given as a value."]}, "run_times": {"this_property": ["Our DFT code, r²SCAN+rVV10 single point with density of states (18 atoms, 4×4×4 k-mesh, 8×8×8 k-mesh for the density of states, spin-polarised): 4.7 min on 16 vCPUs (Intel Xeon)."]}}